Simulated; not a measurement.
{"material": "amorphous Co₆₃Ni₂₃Hf₁₄", "nominal_atomic_percent": {"Co": 63.0, "Hf": 14.0, "Ni": 23.0}, "how_its_cells_were_made": "The learned potential PET-OMat-S 1.0 cooled 4 melts of about 100 atoms (starting temperature 1800 to 2000 K) at 14 to 46 K/ps, with its pressure corrected to DFT's, to 45% of their starting temperature, and then to 300 K in a few ps. VASP, in r²SCAN at one k-point, with collinear spin from a ferromagnetic start, then relaxed each glass's atoms and volume at 0 K. So fast a quench leaves more disorder than a real glass has, and the composition may really crystallise or unmix.", "cell": "Number 2 of 4. One cell's values scatter about the glass's.", "atoms_in_the_cell": {"Co": 64, "Hf": 14, "Ni": 23}, "structure": {"method": "A learned potential's quench, relaxed in r²SCAN by VASP.", "cubic_cell_side_angstrom": 10.711, "positions_angstrom": {"Co": [[8.54, 5.06, 1.01], [1.43, 8.26, 7.13], [5.28, 9.72, 1.39], [4.28, 2.36, 8.28], [2.69, 2.35, 1.69], [4.25, 9.83, 3.96], [7.53, 8.85, 1.98], [2.67, 0.87, 8.94], [8.99, 5.84, 9.38], [4.19, 1.13, 0.13], [8.98, 0.28, 2.92], [10.08, 0.76, 0.5], [8.37, 4.27, 3.37], [0.23, 2.7, 6.36], [1.99, 4.84, 1.3], [1.98, 3.67, 8.09], [3.72, 4.87, 7.23], [0.93, 0.0, 7.36], [0.51, 2.85, 0.87], [2.4, 5.39, 9.71], [5.23, 0.18, 8.97], [9.22, 8.22, 9.13], [6.37, 1.41, 6.91], [4.43, 4.42, 9.44], [9.12, 0.73, 6.99], [1.67, 5.51, 3.8], [2.6, 3.03, 10.23], [6.87, 3.43, 1.42], [6.52, 10.38, 3.34], [1.7, 0.8, 0.25], [6.22, 3.65, 7.96], [5.27, 8.6, 8.52], [4.46, 4.11, 1.05], [2.28, 3.65, 5.5], [9.51, 6.85, 6.91], [7.28, 2.03, 3.32], [2.39, 1.69, 6.75], [7.36, 1.17, 8.89], [9.2, 10.53, 9.16], [8.4, 6.79, 2.72], [3.06, 7.35, 8.71], [10.26, 4.53, 7.9], [1.23, 7.34, 2.59], [5.07, 1.53, 2.31], [9.4, 4.49, 5.68], [7.46, 9.68, 7.61], [7.06, 3.29, 5.56], [7.78, 0.45, 5.15], [0.25, 4.53, 10.12], [3.15, 10.69, 1.88], [10.09, 6.2, 4.2], [5.81, 2.62, 10.21], [10.1, 8.86, 2.78], [0.74, 0.8, 2.47], [7.79, 5.27, 7.38], [9.28, 9.37, 0.59], [10.51, 5.03, 2.15], [5.8, 5.32, 6.04], [7.24, 7.29, 8.71], [4.3, 0.39, 6.6], [4.56, 3.06, 6.02], [2.46, 9.83, 5.68], [7.71, 5.94, 4.89], [3.4, 8.41, 2.06]], "Hf": [[2.96, 1.37, 4.22], [7.29, 0.74, 0.83], [0.03, 0.18, 4.96], [8.47, 3.27, 9.93], [5.67, 7.56, 3.58], [5.6, 4.12, 3.63], [4.19, 7.76, 6.35], [1.31, 5.83, 6.37], [4.98, 7.18, 0.13], [0.44, 3.17, 3.66], [0.95, 9.31, 9.47], [10.39, 7.01, 0.59], [8.46, 8.63, 4.83], [0.22, 1.91, 8.9]], "Ni": [[6.35, 5.77, 1.81], [3.16, 9.6, 7.98], [2.24, 7.32, 0.3], [3.47, 9.47, 10.41], [6.76, 7.51, 6.44], [5.5, 1.31, 4.7], [0.57, 6.71, 8.85], [0.43, 8.17, 5.01], [2.87, 7.63, 4.3], [1.14, 9.38, 1.22], [9.13, 2.57, 1.84], [9.9, 9.17, 7.03], [7.03, 9.35, 10.08], [3.16, 3.82, 3.28], [6.0, 9.65, 5.64], [8.59, 2.89, 7.37], [1.76, 9.59, 3.5], [9.12, 2.28, 4.82], [6.67, 5.13, 10.08], [3.76, 5.53, 4.92], [3.81, 6.07, 2.44], [7.75, 7.22, 0.32], [5.36, 6.16, 8.23]]}}, "density": {"method": "The volume that VASP's r²SCAN gave after the learned potential's quench.", "known_error": "Against 31 measured amorphous metals it was 3% high on average, and its root-mean-square error in a change was 9%.", "g_per_cm3": 10.3}}